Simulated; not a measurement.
{"formula": "La4GaSi3", "space_group": "Pmm2", "property": "relaxed structure and formation energy", "method": {"name": "r²SCAN", "program": "dft", "known_error": "On alloys and other crystals with few anions or none in our tests, it missed measured formation enthalpies by 0.05 eV per atom and volumes by 1.5% on average. Its competing phases and elements may have used one too. Put on one zero, their energies agreed within 0.13 meV per atom in nine of ten, but about one magnetic run in fifty ended in another state."}, "notes": ["A learned potential took the relaxation's first steps, and DFT finished it. No distortion of lower symmetry was looked for, except any that an order of spins or orbitals brings, so the crystal may be unstable against one.", "The hull is built from a list of measured and predicted phases of these elements, in the same method. Most of those were relaxed by a learned potential and then loosely by DFT, which in a few left the potential's cell as it was.", "The states at the Fermi level are averaged over about 0.1 eV.", "A label such as La1 counts that element's sites, in the structure's order.", "The formation energy is relative to double hcp La, α-Ga and diamond Si.", "Our list of phases has no other structure of this formula, so none was compared.", "The relaxed crystal is itself among the listed phases, one from the Materials Project.", "r²SCAN can give a metal moments that are too large, or that the real one lacks, and can choose the wrong order."], "values": {"formation_energy_eV_per_atom": -0.792, "energy_above_hull_meV_per_atom": 3, "cohesive_energy_eV_per_atom": 4.86, "band_gap_eV": 0.0, "states_at_fermi_level_per_eV_per_atom": 0.5, "unenhanced_sommerfeld_coefficient_mJ_per_K2_per_mol_of_atoms": 1.19, "density_g_per_cm3": 5.55, "volume_Å3_per_atom": 26.53, "magnetic_order": "antiferromagnetic", "kind_of_order_is_decided_in_this_method": true, "net_moment_μB_per_formula_unit": 0.0, "dimensions_of_bonding": 3, "is_polar": true, "nearest_neighbours_Å": {"Si–Si": 2.52, "Ga–Si": 2.55, "La–Ga": 3.18, "La–Si": 3.18}, "neighbours": {"La1": "6 Si (4 at 3.18 and 2 at 3.28 Å), 1 Ga at 3.36 Å and 6 La (2 at 3.82 and 4 at 3.93 Å)", "La2": "5 Si (4 at 3.18 and 1 at 3.32 Å), 2 Ga at 3.31 Å and 6 La (2 at 3.86 and 4 at 3.92 Å)", "La3": "7 Si (4 at 3.18, 2 at 3.28 and 1 at 3.31 Å) and 6 La (2 at 3.82 and 4 at 3.92 Å)", "La4": "4 Ga at 3.18 Å, 3 Si (2 at 3.33 and 1 at 3.34 Å) and 6 La (2 at 3.86 and 4 at 3.93 Å)", "Ga": "2 Si at 2.55 Å (106° apart) and 7 La (4 at 3.18, 2 at 3.31 and 1 at 3.36 Å)", "Si1 and Si3": "2 Si at 2.52 Å (108° apart) and 7 La at 3.18 to 3.34 Å", "Si2": "2 Ga at 2.55 Å (106° apart) and 7 La (4 at 3.18, 1 at 3.31 and 2 at 3.33 Å)"}, "lowest_mixture_of_other_formulas": [{"formula": "LaSi", "space_group": "Cmcm", "share_of_atoms": 0.5, "formation_energy_eV_per_atom": -0.809, "structure_is_from": "the Materials Project"}, {"formula": "La2GaSi", "space_group": "P2_1/m", "share_of_atoms": 0.5, "formation_energy_eV_per_atom": -0.782, "structure_is_from": "Alexandria"}], "energy_above_that_mixture_meV_per_atom": 3}, "structure": {"cell": {"a": 4.069, "b": 4.561, "c": 11.434}, "sites": [["La", "1a", 0, 0, 0], ["La", "1b", 0, 0.5, 0.4965], ["La", "1c", 0.5, 0, 0.2823], ["La", "1d", 0.5, 0.5, 0.7838], ["Ga", "1a", 0, 0, 0.7064], ["Si", "1b", 0, 0.5, 0.2058], ["Si", "1c", 0.5, 0, 0.5721], ["Si", "1d", 0.5, 0.5, 0.0761]], "relaxed_in": "r²SCAN", "before_relaxation": {"source": "a calculated one from the Materials Project", "space_group": "Pmm2", "cell": {"a": 4.074, "b": 4.549, "c": 11.423}, "sites": [["La", "1a", 0, 0, 0], ["La", "1b", 0, 0.5, 0.4964], ["La", "1c", 0.5, 0, 0.2831], ["La", "1d", 0.5, 0.5, 0.7836], ["Ga", "1a", 0, 0, 0.7059], ["Si", "1b", 0, 0.5, 0.2062], ["Si", "1c", 0.5, 0, 0.5723], ["Si", "1d", 0.5, 0.5, 0.0758]]}}, "run_times": {"relaxation_and_ground_state": ["r²SCAN single point, 9 runs (8 atoms): from 17 s (180 k-points, light settings) to 45 s (180 k-points, spin-polarised, light settings) on 4 vCPUs (AMD EPYC), summing to 5.0 min.", "r²SCAN single point, 14 runs (spin-polarised): from 21 s (16 atoms, 84 k-points, light settings) to 90 s (16 atoms, 96 k-points, light settings) on 16 vCPUs (AMD EPYC), summing to 8.8 min.", "r²SCAN relaxation, 3 runs (8 atoms, spin-polarised): from 37 s (192 k-points, 6 steps) to 46 s (504 k-points, 4 steps) on 16 vCPUs (AMD EPYC), summing to 2.1 min.", "r²SCAN single point with band energies (16 atoms, 252 k-points, bands at 114 k-points, spin-polarised): 1.9 min on 16 vCPUs (AMD EPYC).", "Together these used 3.7 vCPU-hours."]}}